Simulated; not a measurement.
{"formula": "Cs2BaNpF8", "space_group": "I-4m2", "property": "magnetic ground state among collinear orders", "method": {"name": "r²SCAN", "program": "dft", "known_error": "On compounds of Ce, Yb and the actinides in our tests, it told rightly whether a magnet has a net moment or is an antiferromagnet in 29 of 41, and gave moments to 30 of 43 that have no magnetic order."}, "notes": ["The moments are spins alone, and a site's is that within a sphere whose radius is about 0.4 of its atom's shortest bond.", "The values with spin–orbit coupling rest on a further run, with no atom moved and the spins started along c. All the others leave it out. A small change in an actinide's spin doesn't show that the coupling matters little.", "A partly filled 5f shell has several states in r²SCAN, and a calculation can end in one that is up to 0.1 eV per atom above the lowest, with another gap and another ranking of the magnetic orders.", "The moments on neptunium are the spins alone, without the orbital moment, which opposes the spin and is usually as large or larger. The real moments on neptunium, and their order, may be quite different, or they may vanish.", "r²SCAN puts the filled 5f levels of neptunium too high and the empty ones too low, so the real gap may be much wider than r²SCAN's, as it was by 1.5 to 2 eV in our tests of three dioxides.", "With spin–orbit coupling a gap in r²SCAN is usually too narrow, so it needn't be nearer the real one than the gap without."], "caution": "Some of these results are doubtful; see the notes after them.", "values": {"magnetic_order": "ferromagnetic", "kind_of_order_is_decided_in_this_method": false, "net_moment_μB_per_formula_unit": 3.0, "magnetisation_T": 0.14, "site_moments_μB": {"Np": 2.66}, "with_spin_orbit": {"sizes_of_spin_moments_μB": {"Np": 2.54}, "net_spin_moment_μB_per_formula_unit": 2.88}, "without_it_on_the_same_k_points": {"sizes_of_spin_moments_μB": {"Np": 2.66}, "net_spin_moment_μB_per_formula_unit": 3.0}, "list_of_orders": [{"order": "spins opposed in none of the Np–Np pairs at 6.47 Å and all at 7.40 Å", "energy_meV_per_magnetic_atom": -0.1}, {"order": "parallel spins", "energy_meV_per_magnetic_atom": 0}, {"order": "spins opposed in all of the Np–Np pairs at 6.47 Å and half at 7.40 Å", "energy_meV_per_magnetic_atom": 0.0}, {"order": "spins opposed in half of the Np–Np pairs at 6.47 Å and half at 7.40 Å", "energy_meV_per_magnetic_atom": 0.0}]}, "structure": {"cell": {"a": 6.468, "c": 11.635}, "sites": [["Cs", "2a", 0, 0, 0], ["Cs", "2c", 0, 0.5, 0.25], ["Ba", "2b", 0, 0, 0.5], ["Np", "2d", 0, 0.5, 0.75], ["F", "16j", 0.1935, 0.2839, 0.6364]], "relaxed_in": "r²SCAN", "starting_structure": "a calculated one from the Alexandria database"}, "ground_state": {"method": "r²SCAN", "program": "dft", "energy_above_hull_meV_per_atom": 27}, "notes_on_the_results": {"notes": ["By their coarse meshes of k-points, the list's energies can be several meV off.", "The lowest orders that were compared lie within 1 meV per magnetic atom of each other, so in this method the crystal would order only below about 10 K, if at all, unless other pairs of spins couple more strongly.", "The magnetic order is undecided, since the lowest states are too close to rank with confidence. One of them has opposed spins and no net moment, and the values are for another.", "This is the lowest state found from five collinear starts. The list's distances and energies, per Np, are from rougher runs with fewer k-points, on the structure relaxed from parallel spins. With the full k-points, and relaxed only where that promised a gain, the best other state lies within 0.1 meV per Np of it. The list leaves out the state without moments, which lies at +2841."]}}